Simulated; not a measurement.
{"formula": "RbAg2MnCl6", "space_group": "P-1", "property": "relaxed structure and formation energy", "method": {"name": "r²SCAN+U+rVV10 (U = 1.7 eV on Mn)", "program": "dft", "known_error": "On oxides and halides with a U in our tests, it missed measured formation enthalpies by 0.03 eV per atom and volumes by 2% on average. Its competing phases and elements may have used any of our builds. Put on one zero, their energies agreed within 0.13 meV per atom in nine of ten, but about one magnetic run in fifty ended in another state."}, "notes": ["A learned potential took the relaxation's first steps, and DFT finished it. No distortion of lower symmetry was looked for, except any that an order of spins or orbitals brings, so the crystal may be unstable against one.", "The hull is built from a list of measured and predicted phases of these elements, in the same method. Most of those were relaxed by a learned potential and then loosely by DFT, which in a few left the potential's cell as it was.", "The energies of the metals with a U, and of O₂, F₂ and Cl₂, each have a shift that is fitted to measured formation enthalpies.", "A label such as Cl1 counts that element's sites, in the structure's order.", "The formation energy is relative to bcc Rb, fcc Ag, Mn's fitted energy and Cl₂'s fitted energy.", "Our list of phases has no other structure of this formula, so none was compared.", "Its gap is called direct or indirect in the zone of the magnetic cell, which is twice as large as the crystal's primitive cell and folds its bands.", "In our tests on five chlorides and bromides, the gap in r²SCAN with a U was up to 1.5 eV too narrow.", "r²SCAN+U+rVV10 can choose the wrong magnetic order, or give one to a crystal that really has none."], "caution": "Some of these results are doubtful; see the notes after them.", "structure": {"cell": {"a": 6.485, "b": 6.472, "c": 8.51, "alpha": 88.1, "beta": 113.81, "gamma": 117.04}, "sites": [["Rb", "1a", 0, 0, 0], ["Ag", "2i", 0.3379, 0.1778, 0.5077], ["Mn", "1g", 0, 0.5, 0.5], ["Cl", "2i", 0.1674, 0.4232, 0.3014], ["Cl", "2i", 0.1542, 0.2568, 0.6987], ["Cl", "2i", 0.4425, 0.8722, 0.6756]], "relaxed_in": "r²SCAN+U+rVV10 (U = 1.7 eV on Mn)", "before_relaxation": {"source": "a calculated one from the Alexandria database", "space_group": "P-1", "cell": {"a": 6.634, "b": 6.984, "c": 7.736, "alpha": 90.56, "beta": 110.32, "gamma": 115.16}, "sites": [["Rb", "1a", 0, 0, 0], ["Ag", "2i", 0.4245, 0.1877, 0.5748], ["Mn", "1g", 0, 0.5, 0.5], ["Cl", "2i", 0.1365, 0.4579, 0.2746], ["Cl", "2i", 0.1388, 0.2766, 0.6662], ["Cl", "2i", 0.4362, 0.8441, 0.7004]]}}, "values": {"formation_energy_eV_per_atom": -1.202, "energy_above_hull_meV_per_atom": 62, "band_gap_eV": 0.13, "gap_is_direct": true, "least_direct_gap_eV": 0.13, "density_g_per_cm3": 3.3, "volume_Å3_per_atom": 28.61, "magnetic_order": "antiferromagnetic", "kind_of_order_is_decided_in_this_method": true, "net_moment_μB_per_formula_unit": 0.0, "dimensions_of_bonding": 3, "is_polar": false, "nearest_neighbours_Å": {"Mn–Cl": 2.5, "Ag–Cl": 2.55, "Rb–Cl": 3.26}, "neighbours": {"Rb": "6 Cl (2 at 3.26 and 4 at 3.28 Å)", "Ag": "6 Cl at 2.55 to 2.97 Å [AgCl₆ octahedron, uneven bonds, angles 81 to 96°]", "Mn": "6 Cl (2 at 2.50, 2 at 2.51 and 2 at 2.60 Å) [MnCl₆ octahedron]", "Cl1": "1 Mn at 2.51 Å, 2 Ag at 2.58 and 2.85 Å and 1 Rb at 3.28 Å", "Cl2": "1 Mn at 2.50 Å, 2 Ag at 2.55 and 2.97 Å and 1 Rb at 3.26 Å", "Cl3": "2 Ag at 2.58 and 2.61 Å, 1 Mn at 2.60 Å and 1 Rb at 3.28 Å"}, "shortest_distances_of_other_pairs_Å": {"Ag–Mn": 3.63, "Ag–Ag": 3.75, "Rb–Ag": 3.9}, "lowest_mixture_of_other_formulas": [{"formula": "Rb2AgMnCl6", "space_group": "Fm-3m", "share_of_atoms": 0.5, "formation_energy_eV_per_atom": -1.621, "structure_is_from": "Alexandria"}, {"formula": "Ag3Cl4", "space_group": "P-1", "share_of_atoms": 0.35, "formation_energy_eV_per_atom": -0.596, "structure_is_by_analogy": true}, {"formula": "MnCl2", "space_group": "R-3m", "share_of_atoms": 0.15, "formation_energy_eV_per_atom": -1.635, "structure_is_from": "the Materials Project"}], "energy_above_that_mixture_meV_per_atom": 62}, "notes_on_the_results": {"notes": ["The crystal's relaxation moved far from the starting structure.", "Through its 6 Cl, Ag shares edges with 3 Ag and 3 Mn. Through its 6 Cl, Mn shares edges with 6 Ag. That count leaves out Rb.", "Occupations of the d shells' natural orbitals, out of 1 for each spin, with U = 1.7 eV on Mn: Mn, majority 1.00 × 3, 0.99 × 2 and minority 0.10, 0.09, 0.03, 0.02 × 2.", "The electrons with a U may settle in several states, and this is the lowest that a search found in this cell."]}, "run_times": {"relaxation_and_ground_state": ["The learned potential PET-OMat, first guess at the structure, which DFT may not use (10 atoms): 12 s on 4 vCPUs (AMD EPYC).", "r²SCAN+U+rVV10 single point, 36 runs (spin-polarised): from 5 s (20 atoms, 12 k-points, light settings) to 84 s (20 atoms, 180 k-points) on 16 vCPUs, summing to 13 min.", "r²SCAN+U+rVV10 search for the lowest filling of the orbitals, 2 runs (spin-polarised, light settings): 32 s (10 atoms, 12 k-points) and 45 s (20 atoms, 6 k-points) on 4 vCPUs (Intel Xeon).", "r²SCAN+U+rVV10 relaxation, 4 runs (spin-polarised): from 29 s (10 atoms, 144 k-points, 2 steps) to 73 s (20 atoms, 40 k-points, 13 steps) on 16 vCPUs (Intel Xeon), summing to 3.4 min.", "r²SCAN+U+rVV10 single point with band energies, 2 runs (20 atoms, 180 k-points, spin-polarised): 47 s (bands at 76 k-points) and 3.1 min (bands at 173 k-points) on 16 vCPUs.", "Together these used 5.5 vCPU-hours."]}}